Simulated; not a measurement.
{"formula": "MgPt2Al2", "space_group": "Pmmn", "property": "electric field gradients and quadrupole couplings", "method": {"name": "r²SCAN", "program": "dft", "known_error": "These runs use's own PAW data, which differ from the ground state's."}, "notes": ["The gradients are for atoms at rest. Vzz is the tensor's principal value of largest size. A coupling is the size of eQVzz/h, for the isotope's tabulated quadrupole moment Q (Stone, IAEA, INDC(NDS)-0833, 2021). A site's number counts its element's sites in the structure's order.", "Spin–orbit coupling is left out, which can move the gradients at and beside Pt. In our tests it moved some heavy elements' by next to nothing, and Bi's in Bi₂Se₃ by over half."], "caution": "Some of these results are doubtful; see the notes after them.", "structure": {"origin_choice": 2, "cell": {"a": 4.146, "b": 4.282, "c": 9.335}, "sites": [["Mg", "2a", 0.25, 0.25, 0.1847], ["Pt", "2b", 0.25, 0.75, 0.0031], ["Pt", "2b", 0.25, 0.75, 0.3462], ["Al", "2a", 0.25, 0.25, 0.5011], ["Al", "2a", 0.25, 0.25, 0.8271]], "relaxed_in": "r²SCAN", "starting_structure": "a calculated one from the Alexandria database"}, "values": {"sites": {"Mg": {"Vzz_1e21_V_per_m2": 1.58, "asymmetry": 0.54, "isotope": "25Mg", "quadrupole_coupling_size_MHz": 7.58, "highest_NQR_line_MHz": 2.17}, "Pt1": {"Vzz_1e21_V_per_m2": 2.35, "asymmetry": 0.17, "Vzz_axis": "along a"}, "Pt2": {"Vzz_1e21_V_per_m2": 3.4, "asymmetry": 0.62, "Vzz_axis": "along b"}, "Al1": {"Vzz_1e21_V_per_m2": 0.76, "asymmetry": 0.17, "isotope": "27Al", "quadrupole_coupling_size_MHz": 2.71, "highest_NQR_line_MHz": 0.807}, "Al2": {"Vzz_1e21_V_per_m2": 2.09, "asymmetry": 0.81, "isotope": "27Al", "quadrupole_coupling_size_MHz": 7.42, "highest_NQR_line_MHz": 2.02}}}, "ground_state": {"method": "r²SCAN", "program": "dft", "energy_above_hull_meV_per_atom": 80, "magnetic_order": "none"}, "notes_on_the_results": {"notes": ["At Pt1, a coarser mesh of k-points changes the gradient by 7%.", "At Pt2, a coarser mesh of k-points changes the gradient by 6%.", "By Löwdin's projections in the DFT code, Pt1's d orbitals hold 9.19 electrons, and dxy + dx²−y² − (dxz + dyz)/2 − dz² is +0.05, with z along the axis of Vzz; Pt2's d orbitals hold 9.17 electrons, and dxy + dx²−y² − (dxz + dyz)/2 − dz² is −0.07, with z along the axis of Vzz. These counts move charge from anions to cations, so they compare only between sites with like neighbours, and to about 0.03 electron. A positive imbalance makes Vzz more positive, but uneven p orbitals, which aren't counted, often outweigh it.", "The gradient at Pt1 and Pt2 is what is left of large parts that cancel.", "At Mg, Al1 and Al2, a coarser mesh of k-points may change the gradient by up to a quarter, or by 0.04 × 10²¹ V/m² where it is small.", "We haven't compared a gradient at Pt1 and Pt2 with measurement, so the known error doesn't cover it.", "Where the asymmetry is near 1, Vzz's sign and axis say little."]}, "run_times": {"this_property": ["r²SCAN single point with electric field gradients (10 atoms, 2,352 k-points): 1.7 min on 4 vCPUs (Intel Xeon).", "r²SCAN single point with electric field gradients on a coarser k-mesh as a check (10 atoms, 1,100 k-points): 76 s on 4 vCPUs (Intel Xeon).", "r²SCAN single point (10 atoms, 576 k-points): 34 s on 4 vCPUs (AMD EPYC).", "Together these used 14 vCPU-minutes."]}}